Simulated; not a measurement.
{"formula": "Hf4C2Sb", "space_group": "Cmcm", "property": "plasma frequency and Fermi velocity", "method": {"name": "r²SCAN", "program": "The DFT code and BoltzTraP2 26.3.1", "known_error": "In our tests on 28 metals, its plasma frequencies missed the measured ones by 13% in the median and were mostly too high, most of all in the magnets Fe and FeSn, at 1.7 and 2.6 times the measured."}, "notes": ["BoltzTraP2 interpolated the bands from 420 irreducible k-points. The sums over the Fermi surface are at 300 K, without spin–orbit coupling. The plasma frequency is Drude's, unscreened. All electrons are taken to have one mean free path λ, which isn't calculated. Correlations that make electrons heavier are left out."], "values": {"plasma_frequency_eV": 2.97, "rms_fermi_velocity_1e5_m_per_s": 4.64, "resistivity_times_mean_free_path_1e-16_ohm_m2": 27.1, "lowest_plasma_frequency_eV": 2.27, "highest_plasma_frequency_eV": 3.7, "resistivity_times_mean_free_path_along_best_axis_1e-16_ohm_m2": 17.5, "resistivity_times_mean_free_path_along_worst_axis_1e-16_ohm_m2": 54.2}, "structure": {"cell": {"a": 3.486, "b": 11.24, "c": 11.826}, "sites": [["Hf", "4a", 0, 0, 0], ["Hf", "4c", 0, 0.4129, 0.25], ["Hf", "8f", 0, 0.2591, 0.6025], ["C", "8f", 0, 0.3654, 0.0615], ["Sb", "4c", 0, 0.1077, 0.25]], "relaxed_in": "r²SCAN", "starting_structure": "a calculated one from the Alexandria database"}, "ground_state": {"method": "r²SCAN", "program": "dft", "energy_above_hull_meV_per_atom": 76, "magnetic_order": "none"}, "notes_on_the_results": {"notes": ["The plasma frequency is 3.70 eV along a, 2.76 along b and 2.27 along c, with a root mean square of 2.97. On their own k-mesh, these sums have 0.26 states per eV and atom at the Fermi level.", "The resistivity times λ is 17.5 × 10⁻¹⁶ Ω m² along a, 28.4 along b and 54.2 along c, with a harmonic mean of 27.1."]}, "run_times": {"this_property": ["r²SCAN single point with band energies, 5 runs (14 atoms, 192 k-points): from 11 s (bands at 176 k-points) to 58 s (bands at 320 k-points) on 16 vCPUs, summing to 2.6 min.", "BoltzTraP2, band interpolation and Boltzmann transport, 3 runs (14 atoms, 7 bands): from 4 s (420 irreducible k-points) to 5 s (176 irreducible k-points) on 4 vCPUs (Intel Xeon), summing to 14 s.", "Together these used 43 vCPU-minutes."]}}